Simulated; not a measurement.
{"material": "amorphous Si₅₄Al₂₈Zr₁₈ oxide", "family": "silicate glasses and oxynitrides", "design": {"base": "Si", "second": "Al", "second_percent": 28, "third": "Zr", "third_percent": 18, "fourth": null, "fourth_percent": 0, "nitrogen": 0}, "nominal_atomic_percent": {"Al": 9.79, "O": 65.03, "Si": 18.88, "Zr": 6.29}, "method": "One cell of this glass, which learned potentials quenched from the melt and DFT then relaxed. One cell's values scatter about the glass's. Springs kept the hot anions from pairing. So fast a quench leaves more disorder than a real glass has, and the composition may really crystallise or unmix. VASP then calculated the cells in r²SCAN+rVV10 at one k-point, without spin. A cell counts as relaxed if no force is over 0.15 eV/Å. A learned potential proposes how the ions follow a strain or a field, and directions in which it slides are pinned. That can leave one cell's modulus a fifth too high. The moduli are Voigt's averages, an upper bound. Neighbours are counted within 1.32 times the cation's usual distance to its three nearest anions, and their means are over the cations. The mean bond length averages each kind of bond's median. The formation energy is from the elements' crystals and molecules, whose runs had their own cutoff and k-meshes, with no correction. The electrons' responses are plain r²SCAN's. The spectrum is of independent electrons on a finer mesh, with the empty bands raised by HSE06's shift. Tauc's line is fitted where α is 30,000 to 200,000 per cm, and no gap is given where it ends well below the cells' lowest transitions. The index is at 633 nm, from ε∞ in a finite field, with that spectrum's dispersion.", "check_against_measurements": {"summary": "Against measurements on dense films and bulk glasses of oxides and oxynitrides, this method's mean error, and its root-mean-square error in a change, were: density 1% low and 5% (45 cases); Young's modulus 18% low and 21% (29 cases); index 1% high and 3% (34 cases); dielectric constant κ 3% low and 37% (76 cases); Tauc gap 13% low and 23% (31 cases, and 1 with no value). Over amorphous materials of all sorts, they were 1% high and 2% for 50 bond lengths, and 1% high and 13% for 53 coordination numbers. No formation energy or thermal conductivity was compared.", "properties": {"density": {"bar": "met", "least_change_taken_as_resolved": "12%"}, "Young's modulus": {"bar": "missed, with an error in a change of 21% (23% among films), against a bar of 11% and 64% for predicting no change", "least_change_taken_as_resolved": "26%"}, "refractive index": {"bar": "missed, with an error in a change of 4.1% among films, against a bar of 3.5% and 19% for predicting no change", "least_change_taken_as_resolved": "7%"}, "dielectric constant κ": {"bar": "missed, with an error in a change of 37% (45% among films), against a bar of 15% and 90% for predicting no change", "least_change_taken_as_resolved": "45%"}, "Tauc gap": {"bar": "missed, with an error in a change of 23%, against a bar of 9% and 39% for predicting no change", "least_change_taken_as_resolved": "26%"}, "mean bond length": {"bar": "missed, with an error in a change of 2.7% among films, against a bar of 2% and 22% for predicting no change", "least_change_taken_as_resolved": "4%"}, "mean coordination number": {"bar": "missed, with an error in a change of 13% (15% among films), against a bar of 10% and 69% for predicting no change", "least_change_taken_as_resolved": "17%"}}}, "atoms_in_the_cell": {"Al": 10, "O": 67, "Si": 19, "Zr": 7}, "density_g_per_cm3": 2.818, "youngs_modulus_gpa": 61.392, "mean_coordination": 4.222, "mean_bond_length_angstrom": 1.741, "formation_energy_ev_per_atom": -3.114, "bulk_modulus_gpa": 36.842, "shear_modulus_gpa": 25.114, "failures": [], "structure_from_the_learned_potential": {"cubic_cell_side_angstrom": 11.427, "positions_angstrom": {"Al": [[8.2, 1.78, 9.699], [9.806, 0.002, 4.812], [10.192, 4.301, 4.684], [4.677, 2.164, 6.457], [5.815, 6.418, 4.486], [5.933, 8.191, 8.963], [7.301, 3.806, 5.568], [7.457, 1.587, 3.168], [7.575, 10.606, 9.609], [7.563, 6.994, 6.531]], "O": [[2.088, 7.458, 8.292], [8.478, 1.459, 1.801], [4.335, 1.428, 7.956], [0.743, 7.972, 1.438], [11.019, 3.171, 3.734], [9.258, 5.237, 3.483], [7.38, 3.319, 3.75], [7.13, 7.03, 8.232], [5.721, 4.383, 0.377], [5.498, 9.315, 7.74], [8.243, 0.34, 10.858], [3.543, 4.492, 10.386], [7.591, 6.012, 11.073], [5.804, 10.428, 5.381], [2.948, 3.387, 3.326], [6.169, 7.798, 5.712], [4.916, 7.456, 3.361], [8.067, 0.393, 4.466], [0.639, 4.294, 10.096], [7.319, 9.439, 3.554], [8.125, 4.179, 1.385], [10.791, 0.542, 3.5], [9.147, 7.678, 6.495], [7.257, 5.568, 5.546], [6.671, 8.355, 1.269], [5.208, 2.374, 10.281], [4.121, 1.454, 4.968], [9.045, 3.38, 5.764], [9.067, 7.845, 2.289], [2.21, 10.403, 8.058], [10.019, 9.737, 5.061], [4.645, 5.284, 5.035], [10.848, 5.628, 0.576], [7.924, 3.389, 10.374], [10.079, 0.919, 6.247], [1.494, 1.63, 4.628], [2.126, 9.219, 10.981], [11.058, 9.323, 7.501], [1.205, 1.962, 2.041], [10.996, 5.326, 5.812], [7.131, 8.977, 9.966], [3.121, 3.426, 5.986], [10.585, 0.275, 0.626], [9.541, 5.573, 8.953], [3.665, 8.838, 5.936], [3.856, 5.334, 7.583], [8.579, 10.221, 1.419], [1.685, 6.53, 10.912], [6.194, 2.899, 6.415], [10.212, 1.923, 10.126], [4.74, 7.28, 9.802], [1.675, 4.453, 1.199], [1.373, 1.052, 10.658], [3.455, 7.502, 1.04], [4.295, 11.332, 10.073], [6.635, 5.74, 2.936], [0.362, 7.861, 5.719], [0.504, 6.278, 3.62], [11.29, 10.85, 9.645], [3.605, 2.723, 0.905], [10.002, 8.49, 9.793], [8.726, 2.4, 8.134], [11.036, 3.107, 7.463], [6.693, 0.673, 9.088], [8.924, 10.545, 8.516], [6.104, 0.472, 3.083], [2.172, 5.995, 5.691]], "Si": [[0.35, 1.792, 3.451], [2.896, 2.414, 4.635], [7.34, 4.449, 0.001], [7.905, 8.947, 2.122], [11.226, 0.759, 10.652], [10.291, 9.802, 8.895], [5.096, 1.079, 9.308], [3.463, 5.064, 6.055], [0.866, 5.165, 11.421], [6.718, 10.832, 4.121], [7.863, 4.686, 2.869], [10.351, 8.651, 6.15], [8.993, 0.247, 0.915], [9.74, 2.316, 6.872], [2.009, 7.892, 0.45], [2.335, 3.112, 1.835], [5.236, 9.124, 6.166], [0.671, 6.286, 5.206], [4.465, 3.475, 11.182]], "Zr": [[10.388, 3.807, 9.165], [2.371, 10.863, 9.938], [1.977, 8.802, 6.998], [3.278, 6.144, 9.286], [8.575, 7.078, 9.694], [5.292, 7.015, 1.595], [10.731, 6.811, 2.163]]}}, "structure_relaxed_by_dft": {"cubic_cell_side_angstrom": 11.4, "positions_angstrom": {"Al": [[8.19, 1.78, 9.67], [9.788, 11.373, 4.786], [10.157, 4.267, 4.644], [4.644, 2.16, 6.466], [5.819, 6.431, 4.476], [5.927, 8.145, 8.996], [7.278, 3.782, 5.562], [7.436, 1.589, 3.162], [7.568, 10.578, 9.566], [7.551, 6.945, 6.554]], "O": [[2.087, 7.464, 8.271], [8.455, 1.451, 1.797], [4.302, 1.405, 7.958], [0.66, 7.969, 1.411], [10.949, 3.133, 3.669], [9.224, 5.221, 3.461], [7.337, 3.316, 3.74], [7.093, 6.976, 8.245], [5.711, 4.421, 0.312], [5.481, 9.265, 7.769], [8.225, 0.337, 10.824], [3.502, 4.455, 10.316], [7.631, 6.027, 11.048], [5.837, 10.412, 5.435], [2.931, 3.405, 3.347], [6.185, 7.777, 5.723], [4.927, 7.496, 3.369], [8.06, 0.387, 4.446], [0.622, 4.26, 10.065], [7.258, 9.421, 3.532], [8.076, 4.152, 1.375], [10.795, 0.488, 3.481], [9.128, 7.656, 6.554], [7.258, 5.544, 5.536], [6.594, 8.376, 1.22], [5.208, 2.358, 10.266], [4.086, 1.435, 4.982], [9.02, 3.337, 5.725], [8.964, 7.79, 2.27], [2.232, 10.391, 8.027], [9.963, 9.674, 5.036], [4.642, 5.296, 5.007], [10.781, 5.609, 0.558], [7.935, 3.412, 10.315], [10.086, 0.89, 6.217], [1.462, 1.662, 4.65], [2.108, 9.184, 10.924], [11.059, 9.33, 7.458], [1.238, 1.936, 2.045], [10.966, 5.282, 5.778], [7.169, 8.942, 9.938], [3.144, 3.429, 6.007], [10.571, 0.266, 0.614], [9.519, 5.58, 8.864], [3.683, 8.8, 5.917], [3.9, 5.388, 7.571], [8.565, 10.184, 1.414], [1.658, 6.506, 10.884], [6.166, 2.887, 6.414], [10.179, 1.916, 10.094], [4.744, 7.258, 9.877], [1.645, 4.441, 1.204], [1.399, 1.082, 10.636], [3.377, 7.476, 1.084], [4.325, 11.266, 10.078], [6.605, 5.742, 2.921], [0.353, 7.817, 5.71], [0.502, 6.256, 3.59], [11.297, 10.851, 9.602], [3.635, 2.766, 0.934], [10.049, 8.481, 9.762], [8.695, 2.365, 8.089], [11.009, 3.094, 7.44], [6.687, 0.669, 9.052], [8.923, 10.521, 8.48], [6.069, 0.491, 3.104], [2.164, 5.961, 5.685]], "Si": [[0.35, 1.766, 3.433], [2.878, 2.423, 4.65], [7.337, 4.468, 11.374], [7.834, 8.927, 2.096], [11.221, 0.775, 10.623], [10.303, 9.797, 8.86], [5.092, 1.058, 9.297], [3.482, 5.074, 6.054], [0.838, 5.142, 11.387], [6.692, 10.812, 4.13], [7.821, 4.676, 2.855], [10.328, 8.615, 6.143], [8.978, 0.239, 0.908], [9.724, 2.286, 6.841], [1.952, 7.878, 0.453], [2.338, 3.117, 1.845], [5.247, 9.094, 6.185], [0.67, 6.252, 5.18], [4.457, 3.483, 11.133]], "Zr": [[10.336, 3.807, 9.133], [2.384, 10.846, 9.914], [1.979, 8.804, 6.956], [3.271, 6.16, 9.281], [8.598, 7.09, 9.663], [5.237, 7.017, 1.597], [10.653, 6.785, 2.158]]}}, "run_times": ["melt and quench on the learned potential PET-MAD-S 1.6 (with VASP's single points, to correct its pressure), 6 runs (100 to 103 atoms): 2,897 to 7,763 s each on 4 vCPUs (AMD EPYC, Intel Xeon).", "r²SCAN+rVV10 relaxation in VASP, 6 runs (100 to 103 atoms): 280 to 912 s each on 16 vCPUs (AMD EPYC, Intel Xeon).", "r²SCAN response to a field in VASP, 4 runs (100 to 103 atoms): 1,204 to 1,927 s each on 16 vCPUs (AMD EPYC).", "r²SCAN response to a field in VASP (again, by damped steps, as the Born charges had missed their sum rule), 2 runs (100 atoms): 2,067 to 3,149 s each on 16 vCPUs (AMD EPYC).", "r²SCAN+rVV10 force constants in VASP, 4 runs (100 to 103 atoms): 554 to 741 s each on 16 vCPUs (AMD EPYC, Intel Xeon).", "r²SCAN+rVV10 elastic constants in VASP, 6 runs (100 to 103 atoms): 725 to 1,256 s each on 16 vCPUs (AMD EPYC, Intel Xeon).", "HSE06 levels in VASP, 4 runs (100 to 103 atoms): 228 to 350 s each on 16 vCPUs (AMD EPYC).", "r²SCAN optical spectrum in VASP, 4 runs (100 to 103 atoms): 592 to 1,008 s each on 16 vCPUs (AMD EPYC)."]}